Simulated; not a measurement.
{"formula": "C18H20N4", "space_group": "P-1", "property": "refractive index and optical absorption", "method": {"name": "r²SCAN+rVV10 by independent particles, moved to HSE06's gap, without excitons, local fields, phonons or spin–orbit coupling", "program": "dft", "known_error": "In our tests on three crystals of molecules or rare-gas atoms the refractive index was 6 to 9% too high, partly because their relaxed cells are denser than the measured ones."}, "notes": ["Local fields, which are strong in a molecule or a molecular ion, would lower the index most along its bonds, and can halve the birefringence.", "The onsets rest on HSE06's gap, which is too narrow in such crystals, and leave out excitons, which lower a real edge and so take back much of that error, or reverse it. In our two tests, that gap lay 0.3 and 0.4 eV above the measured edge of absorption.", "The remaining notes are on the crystal's structure and ground state.", "In a crystal of molecules, the gap in r²SCAN+rVV10 was typically 35 to 45% narrower than by G₀W₀ in our tests."], "structure": {"cell": {"a": 5.529, "b": 8.239, "c": 8.733, "alpha": 72.75, "beta": 75.86, "gamma": 85.79}, "sites": [["C", "2i", 0.0149, 0.2945, 0.0117], ["C", "2i", 0.0714, 0.104, 0.2657], ["C", "2i", 0.1404, 0.2516, 0.1373], ["C", "2i", 0.1235, 0.9921, 0.7365], ["C", "2i", 0.1797, 0.809, 0.9795], ["C", "2i", 0.3074, 0.6332, 0.5003], ["C", "2i", 0.3253, 0.7666, 0.1063], ["C", "2i", 0.4476, 0.5972, 0.3396], ["C", "2i", 0.4677, 0.5883, 0.6263], ["H", "2i", 0.0612, 0.4065, 0.9074], ["H", "2i", 0.1683, 0.0635, 0.3646], ["H", "2i", 0.1802, 0.1094, 0.6389], ["H", "2i", 0.134, 0.5594, 0.5503], ["H", "2i", 0.2878, 0.332, 0.1361], ["H", "2i", 0.255, 0.7676, 0.4742], ["H", "2i", 0.365, 0.613, 0.7414], ["H", "2i", 0.3645, 0.332, 0.4186], ["H", "2i", 0.3868, 0.3198, 0.7122], ["H", "2i", 0.4693, 0.8588, 0.0906], ["N", "2i", 0.2497, 0.9504, 0.8548], ["N", "2i", 0.2871, 0.6299, 0.2248]], "relaxed_in": "r²SCAN+rVV10", "starting_structure": "a measured one from the Crystallography Open Database"}, "values": {"refractive_index_at_long_wavelengths": 1.76, "electronic_permittivity": 3.09, "refractive_index_at_589_nm": 1.8, "refractive_index_at_589_nm_by_polarisation": {"at 50° from b": 1.54, "at 43° from a": 1.81, "at 37° from c": 2.02}, "birefringence_at_long_wavelengths": 0.421, "birefringence_at_589_nm": 0.479, "abbe_number": 24, "onset_of_direct_absorption_at_1_per_μm_eV": 4.56, "onset_above_band_gap_eV": 0.39, "onset_of_direct_absorption_at_10_per_μm_eV": 4.65, "direct_absorption_at_589_nm_per_μm": 0, "efficiency_of_an_ideal_solar_cell_0.5_μm_thick_by_direct_absorption_percent": 0.0}, "ground_state": {"method": "r²SCAN+rVV10", "program": "dft", "energy_above_hull_meV_per_atom": 184, "magnetic_order": "none"}, "notes_on_the_results": {"notes": ["Every transition is moved up by 1.15 eV, which makes the least direct gap 4.26 eV, as in HSE06. The band gap in HSE06 is 4.17 eV, and without phonons nothing is absorbed between the two.", "The transition across r²SCAN+rVV10's least direct gap, at Γ, is weak: its Kane energy 2|p|²/m is 0.05 eV, as a mean over polarisations. The first transition at that point whose mean Kane energy is 1 eV or more lies 0.40 eV higher.", "Some polarisation reaches 1 per μm at 4.30 eV, and at 4.73 eV all of them do, a spread of 0.43 eV. The first polarisation lies at 38° from b and the last at 39° from b, 66° apart. In between, the strongest absorption falls back to 1.6 per μm, at 4.54 eV.", "Up to 11 eV, the mean ε₂, smoothed by 0.1 eV, has peaks of 3.8 at 5.1 eV, 2.5 at 6.1 eV and 2.1 at 6.9 eV.", "The remaining notes are on the crystal's structure and ground state.", "Its volume ends 7% smaller than in the measured structure from which it began. The calculation leaves out thermal and zero-point expansion."]}, "run_times": {"this_property": ["HSE06 single point with band energies (42 atoms, 18 k-points, bands at 7 k-points): 19 s on 16 vCPUs (AMD EPYC).", "r²SCAN+rVV10 single point with independent-particle optics (42 atoms, 45 k-points, 151 bands, k·p interpolation between the k-points): 35 s on 16 vCPUs (AMD EPYC).", "r²SCAN+rVV10 single point with independent-particle optics (42 atoms, 45 k-points, 1 k-point for the optics, 58 empty bands): 17 s on 16 vCPUs (AMD EPYC).", "Together these used 19 vCPU-minutes."]}}